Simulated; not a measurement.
{"material": "Rh₃Te₂ on AlN(10-10)", "family": "contacts to nitride semiconductors", "design": {"semiconductor": "AlN", "face": "(10-10)", "contact": "Rh3Te2"}, "name": "Rh₃Te₂ on AlN(10-10)", "semiconductor": "AlN", "semiconductor_face": "(10-10)", "contact": "Rh3Te2", "contact_structure": "relaxed from COD 2310516", "contact_space_group": "Cmcm", "spin": "none, so any magnetic order is left out", "terminating_element": null, "segregated_element": null, "method": "Periodic cells of alternating semiconductor and contact, each with two interfaces and its own orientation of the contact, which takes the strain. The learned potential PET-MAD chose each cell's endings and arrangement. Our DFT code then relaxed all but the semiconductor's middle in r²SCAN (PAW, 480 eV). A barrier joins r²SCAN's Fermi level to the bulk's HSE06 band edges through the electrostatic potential in that middle, with spin–orbit coupling in the valence edge. It and the interface energy are means of the cell's two interfaces. The interface energy is against the bulk semiconductor and the strained contact, whose strain energy is the learned potential's, at the chemical potentials given, which are in the middle of any range that is left free, and against the pure element for any added atoms. That with no reservoir has each cell at the potentials that favour it least, of those that the two crystals allow. A relaxation has settled once its forces are under 0.12 eV/Å and the next step promises under 0.03 eV, or once they are under 0.35 eV/Å and two steps have gained under 0.03 eV.", "check_against_measurements": {"summary": "This method failed its comparison with measurements on such contacts. Against published electron barriers of 13 contacts on GaN and AlN, it was 1.16 eV off (root mean square), though studies of n-type and p-type layers differ by more than that among themselves. Within one study, the difference between two contacts was 1.00 eV off, which is worse than the 0.42 eV of predicting none. AlGaN₂, BN, most compounds and interface energies are unchecked. That comparison came before the search was made to favour stoichiometric faces, and a rerun of most of its cases was still worse than predicting none. The calculated gaps of GaN and AlN are 3.15 and 5.61 eV, against a measured 3.43 (Liu et al., MRS Proceedings) and 6.02 (Physical Review B 82, 075208, 2010). So these values are this method's, and aren't known to be a real contact's.", "properties": {}}, "notes": ["with one cell, the barrier is that of the arrangement found, and another search could give a different one", "every interface is clean and at 0 K; the search lets the outer 3 to 4 Å of each crystal mix, which for a reactive metal can take up most or all of the contact, as that may be only 11 Å thick", "the search is short and can miss the lowest arrangement, and the barriers have no image lowering or band bending", "the k-mesh is shifted to leave out the zone's centre, so states at a band's very edge aren't sampled; a negative barrier means that the Fermi level lies in the band, and its size is rough", "VASP supplied the band edges' small steps from the k-mesh to the true extrema, and the spin–orbit shift", "in choosing the cells, any more or less N than a stoichiometric face has was priced at whichever end of the semiconductor's range of chemical potentials favours it least"], "electron_barrier_eV": 3.27, "hole_barrier_eV": 2.34, "hse06_band_gap_eV": 5.61, "interface_energy_J_per_m2": 2.08, "interface_energy_with_no_reservoir_J_per_m2": 2.31, "values_are": "means over the cells", "cells_without_a_result": 0, "barrier_standard_error_eV": 0.27, "barrier_standard_error_is": "from the 0.27 eV by which such a contact's cells usually scatter", "chemical_potentials_against_the_elements_eV": {"Al": -1.63, "N": -1.63, "Rh": -0.23, "Te": -0.35}, "cells": [{"contact_face": "(001)", "contact_strains_percent": [-4.9, -7.0], "area_angstrom2": 61.8, "formula": "Al72N72Rh24Te21", "electron_barrier_eV": 3.27, "hole_barrier_eV": 2.34, "interface_energy_J_per_m2": 2.08, "rough_electron_barriers_at_the_semiconductors_upper_and_lower_faces_from_the_field_in_its_middle_eV": [3.49, 3.05], "k_mesh": [4, 4, 1], "largest_force_eV_per_angstrom": 0.071, "relaxation_settled": true, "thickest_mixed_layer_angstrom": 0.0, "contact_atoms": 45, "contact_atoms_over_3.6_angstrom_from_the_semiconductors": 36, "structure_from_the_learned_potential": {"lattice_angstrom": [[-6.212, 0.0, 0.0], [-3.106, -9.947, 0.0], [0.667, -3.797, 38.811]], "species": ["Rh", "Rh", "Te", "Te", "Rh", "Te", "Te", "Te", "Rh", "Te", "Rh", "N", "N", "Al", "N", "Al", "Al", "N", "Al", "N", "Al", "Al", "N", "Al", "N", "Al", "N", "N", "N", "Al", "Al", "Al", "N", "Al", "N", "N", "N", "Al", "N", "Al", "N", "Al", "Al", "Al", "N", "Al", "N", "Al", "N", "Al", "N", "Al", "N", "Al", "N", "Al", "N", "Al", "N", "Al", "N", "Al", "N", "Al", "N", "Al", "N", "Al", "N", "Al", "N", "Al", "N", "Al", "N", "Al", "N", "Al", "N", "Al", "N", "Al", "N", "Al", "N", "Al", "N", "Al", "N", "Al", "N", "Al", "N", "Al", "N", "Al", "N", "Al", "N", "Al", "N", "Al", "N", "Al", "N", "Al", "N", "Al", "N", "Al", "N", "Al", "N", "Al", "N", "Al", "N", "Al", "N", "Al", "N", "Al", "N", "Al", "Al", "N", "Al", "N", "Al", "N", "N", "N", "Al", "N", "Al", "Al", "N", "N", "Al", "N", "Al", "N", "N", "Al", "Al", "Al", "N", "Al", "N", "Al", "Al", "N", "N", "Al", "N", "Rh", "Te", "Te", "Te", "Te", "Te", "Rh", "Rh", "Rh", "Te", "Rh", "Rh", "Rh", "Te", "Te", "Te", "Rh", "Rh", "Rh", "Rh", "Rh", "Rh", "Te", "Te", "Te", "Rh", "Rh", "Rh", "Te", "Te", "Te", "Rh", "Rh", "Rh"], "cartesian_positions_angstrom": [[-5.441, -3.641, -15.385], [-4.204, -7.227, -15.33], [-2.985, -3.048, -15.266], [-7.982, -6.443, -15.168], [-6.348, -0.735, -15.196], [-7.06, -9.711, -15.086], [-4.865, -5.442, -13.586], [-3.864, -8.938, -13.42], [-2.446, -1.04, -13.41], [-6.565, -2.529, -13.273], [-6.188, -7.975, -13.158], [-3.076, -1.787, -11.274], [-6.185, -1.798, -11.195], [-6.204, -9.868, -11.175], [-6.231, -6.935, -11.155], [-6.216, -5.09, -11.144], [-3.154, -5.098, -11.102], [-3.128, -6.882, -11.086], [-3.114, -9.897, -11.016], [-1.566, -4.356, -10.415], [-4.597, -2.436, -10.41], [-1.581, -2.439, -10.374], [-4.686, -4.341, -10.35], [-7.795, -7.46, -10.317], [-7.758, -9.342, -10.28], [-4.663, -7.456, -10.283], [-4.672, -9.336, -10.23], [-4.646, -1.895, -8.568], [-1.55, -1.903, -8.552], [-7.769, -4.964, -8.521], [-4.669, -4.957, -8.504], [-4.647, 0.0, -8.481], [-7.761, -6.852, -8.509], [-1.562, -0.005, -8.46], [-4.675, -6.844, -8.492], [-3.107, -4.37, -7.644], [-6.222, -4.365, -7.641], [-6.204, -2.472, -7.645], [-3.102, -9.35, -7.615], [-3.104, -2.474, -7.636], [-6.215, -9.347, -7.599], [-3.109, -7.44, -7.618], [-6.219, -7.441, -7.605], [-3.105, -4.96, -5.827], [-3.106, -6.856, -5.829], [-6.214, -4.958, -5.826], [-6.214, -6.854, -5.822], [-3.104, -9.936, -5.818], [-6.21, -1.89, -5.847], [-6.213, -9.939, -5.81], [-3.106, -1.891, -5.842], [-4.659, -7.446, -4.931], [-4.659, -9.345, -4.931], [-7.765, -7.446, -4.931], [-7.765, -9.345, -4.931], [-1.553, -2.472, -4.931], [-1.553, -4.371, -4.931], [-4.659, -2.472, -4.931], [-4.659, -4.371, -4.931], [-1.553, -4.959, -3.138], [-7.765, -6.858, -3.138], [-4.659, -4.959, -3.138], [-4.659, -6.858, -3.138], [-7.765, -9.932, -3.138], [-4.659, -1.885, -3.138], [-4.659, -9.932, -3.138], [-1.553, -1.885, -3.138], [-3.106, -7.446, -2.242], [-3.106, -9.345, -2.242], [-6.212, -7.446, -2.242], [-6.212, -9.345, -2.242], [-6.212, -2.472, -2.242], [-6.212, -4.371, -2.242], [-3.106, -2.472, -2.242], [-3.106, -4.371, -2.242], [-6.212, -4.959, -0.448], [-6.212, -6.858, -0.448], [-3.106, -4.959, -0.448], [-3.106, -6.858, -0.448], [-6.212, -9.932, -0.448], [-3.106, -1.885, -0.448], [-3.106, -9.932, -0.448], [-6.212, -1.885, -0.448], [-7.765, -7.446, 0.448], [-7.765, -9.345, 0.448], [-4.659, -7.446, 0.448], [-4.659, -9.345, 0.448], [-4.659, -2.472, 0.448], [-4.659, -4.371, 0.448], [-1.553, -2.472, 0.448], [-1.553, -4.371, 0.448], [-4.659, -4.959, 2.242], [-4.659, -6.858, 2.242], [-1.553, -4.959, 2.242], [-7.765, -6.858, 2.242], [-4.659, -9.932, 2.242], [-1.553, -1.885, 2.242], [-7.765, -9.932, 2.242], [-4.659, -1.885, 2.242], [-6.212, -7.446, 3.138], [-6.212, -9.345, 3.138], [-3.106, -7.446, 3.138], [-3.106, -9.345, 3.138], [-3.106, -2.472, 3.138], [-3.106, -4.371, 3.138], [-6.212, -2.472, 3.138], [-6.212, -4.371, 3.138], [-3.106, -4.959, 4.931], [-3.106, -6.858, 4.931], [-6.212, -4.959, 4.931], [-6.212, -6.858, 4.931], [-3.106, -9.932, 4.931], [-6.212, -1.885, 4.931], [-6.212, -9.932, 4.931], [-3.106, -1.885, 4.931], [-4.657, -7.448, 5.821], [-4.658, -9.347, 5.835], [-7.766, -7.451, 5.816], [-7.765, -9.35, 5.843], [-1.556, -2.472, 5.826], [-1.555, -4.369, 5.821], [-4.656, -2.469, 5.831], [-4.658, -4.367, 5.828], [-7.769, -4.954, 7.608], [-4.658, -4.948, 7.62], [-7.766, -6.86, 7.606], [-1.547, 0.015, 7.634], [-4.656, -6.855, 7.614], [-4.658, 0.02, 7.647], [-1.558, -1.881, 7.629], [-4.65, -1.879, 7.643], [-6.224, -4.359, 8.491], [-6.216, -7.465, 8.473], [-3.099, -4.357, 8.512], [-3.098, -7.456, 8.488], [-6.215, -2.468, 8.496], [-6.195, -9.361, 8.545], [-3.114, -9.346, 8.549], [-3.098, -2.466, 8.532], [-6.212, -6.849, 10.249], [-6.21, -4.963, 10.288], [-3.105, -6.843, 10.288], [-6.23, -1.845, 10.304], [-3.132, -4.957, 10.321], [-3.135, 0.054, 10.385], [-6.154, 0.059, 10.399], [-3.08, -1.863, 10.424], [-4.66, -7.408, 11.04], [-4.679, -4.343, 11.085], [-4.689, -2.537, 11.12], [-1.515, -2.591, 11.153], [-1.559, -4.433, 11.173], [-7.745, -9.264, 11.196], [-7.758, -7.44, 11.182], [-4.635, -9.254, 11.26], [-7.751, -5.624, 12.959], [-5.314, -6.112, 13.399], [-5.187, -9.628, 13.419], [-6.203, -2.468, 13.495], [-2.224, -6.963, 15.034], [-3.163, -3.602, 15.161], [-4.638, -7.844, 15.245], [-0.618, -0.701, 15.288], [-5.623, -4.319, 15.227], [-4.348, -0.235, 15.39], [-6.993, -8.154, 16.872], [-1.757, -5.067, 16.785], [-2.785, -1.674, 16.889], [-4.613, -9.402, 17.476], [-5.53, -6.057, 17.234], [-6.61, -2.774, 17.196], [-3.248, -7.187, 17.783], [-4.195, -3.874, 17.722], [-5.283, -0.567, 17.815], [-5.482, -7.81, 19.4], [-6.472, -4.473, 19.323], [-1.281, -1.28, 19.432], [-7.892, -8.517, 19.419], [-2.673, -5.186, 19.367], [-3.715, -1.934, 19.419], [-3.226, -7.135, 20.975], [-4.251, -3.899, 21.033], [-5.246, -0.556, 21.024], [-4.56, -9.389, 21.496], [-5.669, -6.058, 21.354], [-6.576, -2.776, 21.464], [-6.992, -8.273, 21.965], [-1.806, -4.879, 21.947], [-2.788, -1.69, 21.965]]}, "structure_relaxed_in_r2scan": {"lattice_angstrom": [[-6.212, 0.0, 0.0], [-3.106, -9.947, 0.0], [0.604, -3.715, 38.821]], "species": ["Rh", "Rh", "Te", "Te", "Rh", "Te", "Te", "Te", "Rh", "Te", "Rh", "N", "N", "Al", "N", "Al", "Al", "N", "Al", "N", "Al", "Al", "N", "Al", "N", "Al", "N", "N", "N", "Al", "Al", "Al", "N", "Al", "N", "N", "N", "Al", "N", "Al", "N", "Al", "Al", "Al", "N", "Al", "N", "Al", "N", "Al", "N", "Al", "N", "Al", "N", "Al", "N", "Al", "N", "Al", "N", "Al", "N", "Al", "N", "Al", "N", "Al", "N", "Al", "N", "Al", "N", "Al", "N", "Al", "N", "Al", "N", "Al", "N", "Al", "N", "Al", "N", "Al", "N", "Al", "N", "Al", "N", "Al", "N", "Al", "N", "Al", "N", "Al", "N", "Al", "N", "Al", "N", "Al", "N", "Al", "N", "Al", "N", "Al", "N", "Al", "N", "Al", "N", "Al", "N", "Al", "N", "Al", "N", "Al", "N", "Al", "Al", "N", "Al", "N", "Al", "N", "N", "N", "Al", "N", "Al", "Al", "N", "N", "Al", "N", "Al", "N", "N", "Al", "Al", "Al", "N", "Al", "N", "Al", "Al", "N", "N", "Al", "N", "Rh", "Te", "Te", "Te", "Te", "Te", "Rh", "Rh", "Rh", "Te", "Rh", "Rh", "Rh", "Te", "Te", "Te", "Rh", "Rh", "Rh", "Rh", "Rh", "Rh", "Te", "Te", "Te", "Rh", "Rh", "Rh", "Te", "Te", "Te", "Rh", "Rh", "Rh"], "cartesian_positions_angstrom": [[-5.436, -3.653, -15.376], [-4.087, -7.158, -15.34], [-2.949, -3.107, -15.348], [-7.85, -6.448, -15.075], [-6.37, -0.854, -15.228], [-7.083, -9.838, -15.147], [-4.702, -5.364, -13.575], [-3.898, -8.985, -13.498], [-2.478, -1.005, -13.39], [-6.666, -2.681, -13.261], [-6.049, -7.598, -13.296], [-3.084, -1.824, -11.236], [-6.192, -1.814, -11.201], [-6.192, -9.921, -11.162], [-6.23, -6.888, -11.175], [-6.217, -5.044, -11.149], [-3.155, -5.075, -11.083], [-3.125, -6.853, -11.07], [-3.116, -9.9, -11.094], [-1.57, -4.354, -10.369], [-4.615, -2.441, -10.39], [-1.575, -2.446, -10.359], [-4.689, -4.337, -10.31], [-7.79, -7.446, -10.344], [-7.755, -9.337, -10.316], [-4.664, -7.444, -10.309], [-4.666, -9.332, -10.254], [-4.654, -1.884, -8.552], [-1.549, -1.893, -8.538], [-7.769, -4.971, -8.522], [-4.672, -4.961, -8.501], [-4.651, 0.01, -8.509], [-7.756, -6.86, -8.509], [-1.558, 0.005, -8.484], [-4.679, -6.849, -8.492], [-3.108, -4.37, -7.633], [-6.224, -4.365, -7.627], [-6.206, -2.47, -7.641], [-3.101, -9.346, -7.62], [-3.106, -2.471, -7.637], [-6.216, -9.349, -7.608], [-3.109, -7.439, -7.631], [-6.218, -7.445, -7.611], [-3.105, -4.961, -5.83], [-3.106, -6.858, -5.829], [-6.215, -4.96, -5.828], [-6.213, -6.856, -5.819], [-3.104, -9.933, -5.826], [-6.21, -1.885, -5.838], [-6.214, -9.936, -5.82], [-3.106, -1.888, -5.837], [-4.659, -7.446, -4.931], [-4.659, -9.345, -4.931], [-7.765, -7.446, -4.931], [-7.765, -9.345, -4.931], [-1.553, -2.472, -4.931], [-1.553, -4.371, -4.931], [-4.659, -2.472, -4.931], [-4.659, -4.371, -4.931], [-1.553, -4.959, -3.138], [-7.765, -6.858, -3.138], [-4.659, -4.959, -3.138], [-4.659, -6.858, -3.138], [-7.765, -9.932, -3.138], [-4.659, -1.885, -3.138], [-4.659, -9.932, -3.138], [-1.553, -1.885, -3.138], [-3.106, -7.446, -2.242], [-3.106, -9.345, -2.242], [-6.212, -7.446, -2.242], [-6.212, -9.345, -2.242], [-6.212, -2.472, -2.242], [-6.212, -4.371, -2.242], [-3.106, -2.472, -2.242], [-3.106, -4.371, -2.242], [-6.212, -4.959, -0.448], [-6.212, -6.858, -0.448], [-3.106, -4.959, -0.448], [-3.106, -6.858, -0.448], [-6.212, -9.932, -0.448], [-3.106, -1.885, -0.448], [-3.106, -9.932, -0.448], [-6.212, -1.885, -0.448], [-7.765, -7.446, 0.448], [-7.765, -9.345, 0.448], [-4.659, -7.446, 0.448], [-4.659, -9.345, 0.448], [-4.659, -2.472, 0.448], [-4.659, -4.371, 0.448], [-1.553, -2.472, 0.448], [-1.553, -4.371, 0.448], [-4.659, -4.959, 2.242], [-4.659, -6.858, 2.242], [-1.553, -4.959, 2.242], [-7.765, -6.858, 2.242], [-4.659, -9.932, 2.242], [-1.553, -1.885, 2.242], [-7.765, -9.932, 2.242], [-4.659, -1.885, 2.242], [-6.212, -7.446, 3.138], [-6.212, -9.345, 3.138], [-3.106, -7.446, 3.138], [-3.106, -9.345, 3.138], [-3.106, -2.472, 3.138], [-3.106, -4.371, 3.138], [-6.212, -2.472, 3.138], [-6.212, -4.371, 3.138], [-3.106, -4.959, 4.931], [-3.106, -6.858, 4.931], [-6.212, -4.959, 4.931], [-6.212, -6.858, 4.931], [-3.106, -9.932, 4.931], [-6.212, -1.885, 4.931], [-6.212, -9.932, 4.931], [-3.106, -1.885, 4.931], [-4.657, -7.448, 5.825], [-4.658, -9.347, 5.831], [-7.766, -7.452, 5.821], [-7.764, -9.351, 5.839], [-1.555, -2.475, 5.83], [-1.554, -4.371, 5.817], [-4.655, -2.471, 5.837], [-4.658, -4.368, 5.825], [-7.764, -4.959, 7.613], [-4.655, -4.951, 7.627], [-7.764, -6.864, 7.604], [-1.544, 0.011, 7.635], [-4.654, -6.857, 7.61], [-4.654, 0.017, 7.65], [-1.554, -1.883, 7.624], [-4.644, -1.881, 7.641], [-6.222, -4.362, 8.492], [-6.213, -7.466, 8.484], [-3.092, -4.361, 8.507], [-3.099, -7.458, 8.495], [-6.211, -2.47, 8.502], [-6.191, -9.363, 8.541], [-3.112, -9.348, 8.543], [-3.091, -2.471, 8.543], [-6.213, -6.852, 10.247], [-6.203, -4.966, 10.3], [-3.103, -6.844, 10.278], [-6.223, -1.852, 10.294], [-3.12, -4.959, 10.323], [-3.13, 0.051, 10.385], [-6.151, 0.053, 10.396], [-3.063, -1.869, 10.418], [-4.66, -7.388, 11.06], [-4.665, -4.342, 11.078], [-4.678, -2.541, 11.124], [-1.496, -2.602, 11.174], [-1.553, -4.448, 11.202], [-7.742, -9.27, 11.186], [-7.759, -7.445, 11.188], [-4.633, -9.244, 11.27], [-7.787, -5.696, 12.98], [-5.371, -6.19, 13.455], [-5.15, -9.716, 13.385], [-6.164, -2.435, 13.485], [-2.26, -6.942, 15.122], [-3.199, -3.58, 15.111], [-4.659, -7.916, 15.242], [-0.594, -0.687, 15.305], [-5.656, -4.323, 15.223], [-4.324, -0.181, 15.367], [-6.996, -8.163, 16.907], [-1.808, -4.999, 16.793], [-2.813, -1.671, 16.855], [-4.613, -9.432, 17.493], [-5.584, -6.033, 17.239], [-6.651, -2.755, 17.146], [-3.294, -7.166, 17.794], [-4.266, -3.829, 17.728], [-5.281, -0.597, 17.827], [-5.513, -7.832, 19.394], [-6.576, -4.33, 19.36], [-1.295, -1.344, 19.455], [-7.944, -8.533, 19.416], [-2.757, -5.149, 19.349], [-3.751, -1.936, 19.441], [-3.268, -7.134, 20.957], [-4.326, -3.858, 21.078], [-5.27, -0.579, 21.032], [-4.574, -9.376, 21.462], [-5.706, -6.042, 21.3], [-6.618, -2.747, 21.593], [-6.995, -8.286, 21.954], [-1.846, -4.853, 21.918], [-2.805, -1.662, 22.052]]}}], "notes_on_the_results": {"notes": ["the search could add or remove atoms at the chemical potentials given, as if from a reservoir, and the interface energy includes what that gained; had the two crystals been their only source, with pure elements left over, the same cells would give 2.31 J/m², or less if those elements reacted in turn"]}, "run_times": ["structure search with the learned potential PET-MAD (189 atoms): 900 s on 16 vCPUs (AMD EPYC).", "r²SCAN relaxation in our DFT code (189 atoms): 332 s on 16 vCPUs (Intel Xeon).", "r²SCAN single point in our DFT code (189 atoms): 1,537 s on 16 vCPUs (Intel Xeon)."]}